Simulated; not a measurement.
{"formula": "FeV2O6", "space_group": "P1", "property": "refractive index and optical absorption", "method": {"name": "r²SCAN+U by independent particles, moved to HSE06's gap, without excitons, local fields, phonons or spin–orbit coupling", "program": "dft", "known_error": "We have no test on magnets, and in our tests on 54 other crystals with direct gaps over 1.2 eV, it missed the refractive index measured below the gap by 3% on average."}, "notes": ["In a magnet one shift for all transitions is crude, and those within an ion's own shell, which colour many such crystals, are missing.", "The onsets share the error of HSE06's gap. In our tests on 44 magnetic insulators of 3d metals, HSE06 missed the measured gap, mostly an edge of absorption, by 0.7 eV on average, and was usually too wide.", "The remaining notes are on the crystal's structure and ground state.", "In our tests on oxides, the gap in r²SCAN with a U missed measured ones by 0.5 eV on average, and was about as often too wide as too narrow.", "r²SCAN+U can choose the wrong magnetic order, or give one to a crystal that really has none."], "caution": "Some of these results are doubtful; see the notes after them.", "structure": {"cell": {"a": 5.169, "b": 5.34, "c": 5.507, "alpha": 62.82, "beta": 87.97, "gamma": 90.36}, "sites": [["Fe", "1a", 0, 0, 0], ["V", "1a", 0.0104, 0.2404, 0.3818], ["V", "1a", 0.5029, 0.9906, 0.5218], ["O", "1a", 0.0187, 0.5854, 0.2179], ["O", "1a", 0.2434, 0.1245, 0.6699], ["O", "1a", 0.2585, 0.097, 0.2447], ["O", "1a", 0.4942, 0.6599, 0.6809], ["O", "1a", 0.7649, 0.1124, 0.6706], ["O", "1a", 0.7633, 0.1074, 0.2348]], "relaxed_in": "r²SCAN+U (U = 2.5 eV on Fe and 1 eV on V)", "starting_structure": "a calculated one from the Alexandria database"}, "values": {"refractive_index_at_long_wavelengths": 2.19, "electronic_permittivity": 4.79, "refractive_index_at_589_nm": 1.9, "refractive_index_at_589_nm_by_polarisation": {"at 17° from c": 1.64, "at 20° from a": 1.93, "nearly perpendicular to the ac plane": 2.09}, "birefringence_at_long_wavelengths": 0.105, "birefringence_at_589_nm": 0.446, "abbe_number": null, "onset_of_direct_absorption_at_1_per_μm_eV": 1.46, "onset_above_band_gap_eV": 0.15, "onset_of_direct_absorption_at_10_per_μm_eV": 1.54, "direct_absorption_at_589_nm_per_μm": 0.2, "efficiency_of_an_ideal_solar_cell_0.5_μm_thick_by_direct_absorption_percent": 20.4}, "ground_state": {"method": "r²SCAN+U", "program": "dft", "energy_above_hull_meV_per_atom": 106, "magnetic_order": "antiferromagnetic"}, "notes_on_the_results": {"notes": ["Every transition is moved up by 0.59 eV, which makes the least direct gap 1.46 eV, as in HSE06. The band gap in HSE06 is 1.32 eV, and without phonons nothing is absorbed between the two.", "The transition across r²SCAN+U's least direct gap is weak: its Kane energy 2|p|²/m is 0.04 eV, as a mean over polarisations. No transition at that point up to 3.0 eV higher has a mean Kane energy of 1 eV. But absorption is strong just above that gap, so the transition across the least direct gap doesn't describe the edge.", "The polarisations' onsets lie close together: their spread, from where one reaches 1 per μm to where all do, is 0.01 eV.", "Up to 8 eV, the mean ε₂, smoothed by 0.1 eV, has peaks of 3.3 at 1.6 eV, 1.3 at 2.9 eV and 4.9 at 5.4 eV.", "Light of 589 nm lies above the direct gap, so the index there is the real part of a complex one, which we haven't tested and which can change fast with the wavelength. The mean index rises by 0.4688 from 656 to 486 nm, for an Abbe number of 1.9, which doesn't count, since the crystal absorbs at or near those wavelengths.", "Sunlight (AM1.5G) offers 35.5 mA/cm² above the band gap of 1.32 eV, of which a film 500 nm thick on a mirror, with no reflection at its front, absorbs 22.0 by direct transitions. With only the radiative loss of a perfect absorber with that gap, a film's efficiency would be 20.4%.", "The remaining notes are on the crystal's structure and ground state.", "Started from a learned potential's guess instead, DFT relaxes the crystal into another form, with space group Amm2 and 14.69 Å³ per atom, which is 32 meV per atom lower.", "Another structure of this formula, one from the Materials Project in space group C2/c, lies 91 meV per atom below the crystal."]}, "run_times": {"this_property": ["HSE06 single point with band energies (18 atoms, 36 k-points, bands at 7 k-points, spin-polarised): 3.4 min on 16 vCPUs (Intel Xeon).", "r²SCAN+U single point with independent-particle optics (18 atoms, 168 k-points, 84-point k-mesh for the optics, 165 bands, k·p interpolation between the k-points, spin-polarised): 3.6 min on 16 vCPUs (Intel Xeon).", "r²SCAN+U single point with independent-particle optics (18 atoms, 168 k-points, 1 k-point for the optics, 54 empty bands, spin-polarised): 7.1 min on 16 vCPUs (Intel Xeon).", "Together these used 3.8 vCPU-hours."]}}